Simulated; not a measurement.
{"formula": "TiIrSb", "space_group": "F-43m", "property": "Seebeck coefficient against doping and temperature", "of": {"carriers": "holes"}, "method": {"name": "Boltzmann equation at a constant relaxation time, on HSE06's bands with spin–orbit coupling", "program": "The DFT code and BoltzTraP2 26.3.1", "known_error": "In our tests on 16 doped crystals with gaps under 1 eV in r²SCAN, it missed 66 measured coefficients by 20 μV/K in the median, and nine in ten by under 70. Our tests had bands that were fitted to HSE06's levels at fewer k-points."}, "notes": ["In an intermetallic compound of a transition metal, HSE06 can make the gap far too wide.", "Each mass is that of one parabolic band with as many holes and the same conductivity or Seebeck coefficient.", "While one sign of carrier conducts, the coefficient depends on how the relaxation time changes with energy, and not on its length. The second set of values has scattering in proportion to the density of states, which in doped crystals missed measurements by more, nearly always falling short, and sometimes had the wrong sign.", "Doping only moves the Fermi level in the static crystal's bands, which is crude at 10²¹ per cm³. Phonon drag and polarons are left out, and whether the crystal can be so doped or so heated isn't calculated.", "The remaining notes are on the crystal's structure and ground state.", "With spin–orbit coupling a gap in r²SCAN is usually too narrow, so it needn't be nearer the real one than the gap without."], "caution": "The crystal's structure or ground state is in some doubt; see the notes after the results.", "structure": {"cell": {"a": 6.137}, "sites": [["Ti", "4a", 0, 0, 0], ["Ir", "4c", 0.25, 0.25, 0.25], ["Sb", "4b", 0.5, 0.5, 0.5]], "relaxed_in": "r²SCAN", "starting_structure": "a calculated one from the Alexandria database"}, "values": {"net_doping_per_cm3": [1e+18, 1e+19, 1e+20, 1e+21], "seebeck_coefficient_microvolt_per_K": {"300 K": [565, 368, 185, 69], "600 K": [676, 478, 286, 133], "900 K": [750, 553, 358, 187]}, "seebeck_coefficient_with_scattering_by_density_of_states_microvolt_per_K": {"300 K": [506, 310, 130, 27], "600 K": [601, 403, 212, 63], "900 K": [662, 464, 269, 102]}, "conductivity_over_relaxation_time_1e18_per_ohm_m_s": {"300 K": [0.029, 0.29, 2.8, 24], "600 K": [0.027, 0.26, 2.6, 24], "900 K": [0.024, 0.24, 2.4, 23]}, "undoped_seebeck_coefficient_microvolt_per_K": {"900 K": 81}, "undoped_seebeck_coefficient_with_scattering_by_density_of_states_microvolt_per_K": {"900 K": 457}, "undoped_conductivity_over_relaxation_time_1e18_per_ohm_m_s": {"900 K": 0.00094}, "undoped_carriers_of_each_sign_per_cm3": {"900 K": 2.1e+16}, "fermi_level_below_the_valence_band_top_eV": {"300 K": [-0.1, -0.04, 0.03, 0.17], "600 K": [-0.27, -0.15, -0.02, 0.15], "900 K": [-0.46, -0.28, -0.1, 0.12]}, "conductivity_mass_in_electron_masses": {"300 K": [0.96, 0.97, 0.99, 1.1], "600 K": [1.1, 1.1, 1.1, 1.2], "900 K": [1.2, 1.2, 1.2, 1.2]}, "seebeck_mass_in_electron_masses": {"300 K": [1.7, 1.7, 1.8, 2.4], "600 K": [2.1, 2.1, 2.1, 2.6], "900 K": [2.5, 2.5, 2.5, 2.8]}, "highest_power_factor_over_relaxation_time_1e10_W_per_m_K2_s": {"300 K": 12, "600 K": 42, "900 K": 79}, "doping_at_that_power_factor_per_cm3": {"300 K": 1e+21, "600 K": 1e+21, "900 K": 1e+21}, "seebeck_coefficient_at_that_power_factor_microvolt_per_K": {"300 K": 69, "600 K": 133, "900 K": 187}, "with_a_coefficient_of_at_least_100_microvolt_per_K": {"highest_power_factor_over_relaxation_time_1e10_W_per_m_K2_s": {"300 K": 11}, "doping_at_that_power_factor_per_cm3": {"300 K": 4e+20}, "seebeck_coefficient_at_that_power_factor_microvolt_per_K": {"300 K": 100}}, "gap_of_these_bands_eV": 1.59}, "ground_state": {"method": "r²SCAN", "program": "dft", "energy_above_hull_meV_per_atom": 0, "magnetic_order": "none"}, "notes_on_the_results": {"notes": ["HSE06's levels were calculated at every k-point. A rough fit to them, from r²SCAN's bands, served only to choose the first of those k-points.", "The bands have a gap of 1.59 eV, against a gap of 0.94 eV in r²SCAN with spin–orbit coupling.", "Within 0.3 eV of their top, the valence bands have maxima at Γ (one valley, shared by 2 bands).", "The sums count the calculated bands' states within 1.2 eV of the band edges, with BoltzTraP2's limit on the Fermi function's argument (fd._FD_XMAX) set to 60. For the second set, our script finds the mean squared velocity at each energy in bins of 0.005 meV, on up to eight randomly shifted k-meshes.", "BoltzTraP2 interpolated the bands from 156 k-points that symmetry leaves distinct, and misses further points near the edges by about 1 meV. As a check, the sums were repeated with those further points in the interpolation, with other random shifts. That changes the given tables of Seebeck coefficients and conductivities by 1% or less, with a coefficient's size taken as at least 86 μV/K and at most 500.", "The undoped values hang on the gap, and the coefficient above all on the assumption that electrons and holes have the same relaxation time. At 900 K they hold only for a perfect crystal, since a real one's defects can outnumber so few carriers. At 300 and 600 K so few carriers cross the gap that they aren't given.", "The highest power factor is sought among the dopings of 10¹⁷ to 10²¹ per cm³ that give the coefficient the carriers' own sign, and leave the Fermi level within 0.5 eV of the gap. At 300, 600 and 900 K it is still rising at one of those limits. At 300 K its coefficient is under 100 μV/K in size, so the carriers' own conduction of heat would leave a poor thermoelectric.", "The remaining notes are on the crystal's structure and ground state.", "Without spin–orbit coupling, a narrow gap in r²SCAN of a compound of Sb, Te, Hg or Tl can be too wide as well as too narrow."]}, "run_times": {"this_property": ["r²SCAN+SOC single point with band energies, 6 runs (3 atoms, 6×6×6 k-mesh): from 10 s (bands at 14 k-points) to 31 s (bands at 119 k-points) on 4 vCPUs (Intel Xeon), summing to 94 s.", "Gaussian-process model of a hybrid's correction to the bands, 4 runs: 1 to 3 s each on 4 vCPUs (AMD EPYC), summing to 8 s.", "HSE06+SOC single point with band energies, 3 runs (3 atoms, 5×5×5 k-mesh, light settings): from 47 s (bands at 28 k-points) to 58 s (bands at 20 k-points) on 16 vCPUs (Intel Xeon), summing to 2.5 min.", "HSE06+SOC single point with band energies, 2 runs (3 atoms, 5×5×5 k-mesh, light settings): 66 s (bands at 3 k-points) and 3.1 min (bands at 207 k-points) on 16 vCPUs (Intel Xeon).", "BoltzTraP2, band interpolation and Boltzmann transport, 2 runs (3 atoms, 14 bands): 34 s (196 irreducible k-points) and 36 s (156 irreducible k-points) on 4 vCPUs (AMD EPYC).", "BoltzTraP2, band interpolation and search for valleys (3 atoms, 14 bands, 156 irreducible k-points): 10 s on 4 vCPUs (AMD EPYC).", "Together these used 2.0 vCPU-hours."]}}